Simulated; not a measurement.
{"film": "amorphous In–Ga oxide (In:Ga = 2:1)", "defect": "one added H", "method": "Plane-wave PAW DFT in VASP 6.6.1, with the potentials In_d, Ga_d_GW, Zn, O and H, at 450 eV, in a periodic amorphous cell of about 72 metal atoms, made self-consistent at the one k-point (¼, ¼, ¼). Each run begins with a rough one in PBEsol, which in a charged cell gives a BRMIX warning, as it starts from neutral atoms. Every run is a single point at a structure that r²SCAN relaxed in our DFT code, in a cell that a learned potential had quenched. A defect's structure is a minimum from a search about one site. It needn't be the lowest there, nor its charge the stable one. The cell has one defect for about 100 O, and a uniform background cancels any charge. Its O are matched to the perfect film's by the least movement, which also names any vacant site, and a distance from the defect is from the nearest of that site and its H. r²SCAN and LAK are meta-GGAs, and HSE06 is a screened hybrid. A quadrupole coupling, as NMR sees it, is C_Q = eQV_zz/h, where V_zz is the largest principal value in size of the electric field gradient at the nucleus, with the atoms at rest and no spin. η is that tensor's asymmetry, from 0 to 1, and near 1 the sign of C_Q means little. Q is 2.85783 for ²H, −25.58 for ¹⁷O, 772 for ¹¹⁵In, 107 for ⁷¹Ga and 122 for ⁶⁷Zn, in mb (Pyykkö, Mol. Phys. 116, 1328, 2018), the last good to 8%. The cores are frozen, so their polarisation is left out. The atoms described are any H, any hydroxyl's O, the nearest metal to any H on metal and, where electrons are trapped, the nearby metal or pair of metals whose spheres gain most s electrons in r²SCAN. Beside an H, those must also match the metals that hold the electrons in our DFT code. If that leaves no O or no metal, the most changed one is added, which is that within 4 Å whose 1s level the defect moves most, up or down. In, Ga and Zn count as bonded to O within 2.65, 2.35 and 2.5 Å, and to H within 2.45, 2.2 and 2.25, and H to O within 1.3.", "film's_making": "The film is modelled by 8 cubic, periodic and stoichiometric cells of 180 atoms, with no surface and no hydrogen of their own. A learned potential cooled each from a melt, at 10 K/ps from 1,900 to 700 K, at no pressure. r²SCAN relaxed the cells to zero pressure, though a cube keeps a shear stress of about 1 GPa, and aged them: it put a vacancy (neutral, and +2) or a proton at each O, or a hydride beside each metal atom, relaxed, undid that and relaxed again, and kept any form that was over 0.04 eV lower with no O–O or metal–metal bond. A wider search can still find lower ones. A sputtered or ALD film isn't made so, and its structure may differ.", "known_errors": "Against PySCF's r²SCAN with all electrons in 11 small molecules, the gradients at In, Ga and Zn were on average 10 to 12% too small with the usual potentials, and 2 to 4% with semicore ones, which free the next s and p shells. With either they were about 4% too small at O, and 3% too large at H. In four cells of amorphous InGaZnO₄, semicore potentials raised In's by 10%, Ga's by 9% and Zn's by 4%. No value here is corrected for that. In five defects' cells with the usual potentials, a cutoff of 600 eV or four k-points moved an element's in r²SCAN by under 1% on average. No larger cell was tried, and no second code has repeated a film.", "lab_check": "Against seven measured couplings of Zn, Ga and O in crystalline oxides and hydroxides, r²SCAN's median miss was 20%, which misses our bar of 15%, LAK's 20% and HSE06's 18%. r²SCAN's were 20 to 26% too small at three Ga, 43% at the one Zn, and up to 17% too large at three O. With semicore potentials, which we tried afterwards, its median miss was 18%. We found none at In or H, or in a film.", "series": "Quadrupole couplings: added H atoms in amorphous In–Ga oxide (In:Ga = 2:1)", "cell": {"name": "cell 5, site 160", "atoms_with_no_defect": "In48 Ga24 O108", "side_Å": 13.2, "film's_density_g/cm³": 6.44}, "charge": "−1", "hydrogen_is": "H on metal", "atoms_within_4_Å_of_the_defect_or_described_below,_by_their_numbers_in_this_cell,_xyz_in_Å": "H 180: 0.00 0.00 0.00; In 26: -1.43 -0.05 1.24; In 10: 0.84 1.00 -1.88; O 121: -0.12 2.36 -0.65; O 173: -1.69 -1.96 0.29; O 78: 1.15 -0.90 -2.55; O 110: 2.76 -1.13 0.09; Ga 61: 2.89 0.61 0.75; Ga 62: -1.87 2.18 -1.17; O 96: 2.46 1.78 -0.66; O 73: -0.91 1.63 2.50; O 157: -0.70 -1.56 2.63; In 40: 1.56 -2.51 -1.16; O 162: -2.97 1.12 -0.14; O 115: 2.02 1.03 2.37; O 126: -1.33 1.23 -2.78; Ga 64: -0.87 -3.12 1.52; O 160: 0.80 -3.49 0.80; Ga 49: 0.73 2.29 2.81; In 35: 1.51 3.68 -0.13", "about_this_form": ["This form came from a search for H on metal, which usually isn't the lowest at this charge: in r²SCAN a hydroxyl beside a metal–metal bond is often lower."], "nuclei": [{"nucleus": "²H of atom 180", "is": "an H on metal", "neighbours_(and_how_many_O_each_metal_has)": "In at 1.89 Å (5 O), In at 2.29 Å (5 O); nearest O at 2.45 and 2.60 Å", "C_Q_MHz": {"r²SCAN": 0.044, "LAK": 0.047, "HSE06": 0.046}, "η": {"r²SCAN": 0.11, "LAK": 0.12, "HSE06": 0.11}}, {"nucleus": "¹⁷O of atom 96", "is": "the most changed O within 4 Å", "neighbours_(and_how_many_O_each_metal_has)": "Ga at 1.88 Å (4 O), In at 2.18 Å (5 O), In at 2.19 Å (6 O), In at 2.22 Å (5 O)", "from_the_defect_Å": 3.11, "in_the_perfect_film": "Ga at 1.91 Å (4 O), In at 2.08 Å (5 O), In at 2.17 Å (5 O), In at 2.38 Å (5 O)", "moved_from_there_Å": 0.09, "in_the_perfect_film_in_r²SCAN": {"C_Q_MHz": -2.22, "η": 0.72}, "C_Q_MHz": {"r²SCAN": -2.35, "LAK": -2.3, "HSE06": -2.37}, "η": {"r²SCAN": 0.73, "LAK": 0.75, "HSE06": 0.7}}, {"nucleus": "¹¹⁵In of atom 26", "is": "the nearest metal to an H on metal", "neighbours": "O at 2.14, 2.17, 2.17, 2.22 and 2.38 Å; H at 1.89 Å; nearest metal Ga at 3.13 Å", "from_the_defect_Å": 1.89, "in_the_perfect_film": "O at 2.15, 2.16, 2.17, 2.19, 2.28 and 2.34 Å; nearest metal Ga at 3.08 Å", "moved_from_there_Å": 0.15, "in_the_perfect_film_in_r²SCAN": {"C_Q_MHz": 149, "η": 0.92}, "C_Q_MHz": {"r²SCAN": 181, "LAK": 180, "HSE06": 191}, "η": {"r²SCAN": 0.76, "LAK": 0.76, "HSE06": 0.75}}], "other_atoms_within_4_Å": {"columns": "the atom (and its neighbours), its distance from the defect in Å, C_Q in MHz in the perfect film in r²SCAN, the same here in r²SCAN, LAK and HSE06, and η here in r²SCAN", "rows": ["In 10 (5 O and 1 H, was 5 O) 2.29 245 -337 -335 -357 0.70", "O 121 (In2Ga) 2.45 4.62 5.56 5.30 5.79 0.58", "O 173 (In2Ga) 2.60 3.90 4.04 3.64 4.33 0.29", "O 78 (In2Ga) 2.93 5.98 5.97 5.50 6.25 0.24", "O 110 (In2Ga) 2.98 5.33 5.15 4.72 5.44 0.94", "Ga 61 (4 O) 3.05 -16.5 -13.9 -14.0 -14.5 0.82", "Ga 62 (4 O) 3.10 26.8 21.8 21.9 22.7 0.02", "O 73 (In2Ga) 3.12 5.00 4.94 4.56 5.17 0.49", "O 157 (InGa2) 3.13 5.27 5.24 4.81 5.48 0.69", "In 40 (6 O) 3.17 183 205 203 217 0.42", "O 162 (In3Ga) 3.17 2.39 -2.66 -2.48 -2.79 0.64", "O 115 (InGa2) 3.28 5.92 5.93 5.63 6.11 0.65", "O 126 (In2Ga2) 3.32 2.43 -2.31 -2.12 -2.42 0.59", "Ga 64 (5 O) 3.58 16.8 13.8 14.0 14.4 0.66", "O 160 (InGa2) 3.67 5.01 5.18 4.86 5.39 0.32", "Ga 49 (4 O) 3.70 -15.1 -13.9 -13.9 -14.5 0.95", "In 35 (6 O, was 5 O) 3.98 -61 120 119 126 0.98"]}, "run_times": ["r²SCAN ground state, with core levels and field gradients, in VASP, 2 runs (180 to 181 atoms): 672 to 900 s each on 16 vCPUs (AMD EPYC).", "LAK ground state, with core levels and field gradients, in VASP (181 atoms): 860 s on 16 vCPUs (AMD EPYC).", "HSE06 ground state, with core levels and field gradients, in VASP (181 atoms): 2,177 s on 16 vCPUs (Intel Xeon)."]}